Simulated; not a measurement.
{"formula": "Cs3ScV2O8", "space_group": "P-3m1", "property": "effective masses", "method": {"name": "r²SCAN without spin–orbit coupling or phonons, as the bare bands' conductivity masses, averaged over each edge's carriers at 300 K", "program": "The DFT code and BoltzTraP2 26.3.1", "known_error": "We have no test on bands as narrow as its holes', whose masses depend strongly on the functional, and whose real carriers often hop as small polarons, while in our tests the electrons' masses of 12 semiconductors were 8% off HSE06's."}, "notes": ["A carrier's mass is the harmonic mean over directions.", "The distance to the next band is the least at one k-point, among the states within 0.1 eV of the edge.", "Coordinates of k are in the reciprocal axes of the conventional cell.", "The remaining notes are on the crystal's structure and ground state.", "In a chromate or an alkali metal's vanadate, the gap in r²SCAN can be too wide, as four were by 15 to 23% in our tests."], "values": {"electron_mass_mₑ": 1.5, "electron_masses_by_direction_mₑ": {"in the ab plane": 1.1, "along c": 3.6}, "electron_density_of_states_mass_mₑ": 2.4, "effective_density_of_conduction_states_at_300_K_per_cm3": 9.3e+19, "conduction_bottom_at": "Γ", "distance_to_the_next_conduction_band_eV": 0.0, "hole_mass_mₑ": 4.6, "hole_masses_by_direction_mₑ": {"in the ab plane": 5.1, "along c": 3.9}, "hole_density_of_states_mass_mₑ": 14, "effective_density_of_valence_states_at_300_K_per_cm3": 1.3e+21, "valence_top_at": "near k = (0.27, 0, 0.3)", "distance_to_the_next_valence_band_eV": 0.0}, "structure": {"cell": {"a": 5.914, "c": 8.339}, "sites": [["Cs", "1a", 0, 0, 0], ["Cs", "2d", "1/3", "2/3", 0.2577], ["Sc", "1b", 0, 0, 0.5], ["V", "2d", "1/3", "2/3", 0.7058], ["O", "2d", "1/3", "2/3", 0.9055], ["O", "6i", 0.1721, 0.8279, 0.6426]], "relaxed_in": "r²SCAN", "starting_structure": "a calculated one, made by putting other elements into a structure from the Materials Project or the Crystallography Open Database and relaxing it with the learned potential PET-OMat"}, "ground_state": {"method": "r²SCAN", "program": "dft", "energy_above_hull_meV_per_atom": 0, "magnetic_order": "none"}, "notes_on_the_results": {"notes": ["Two bands meet at the conduction bottom, to within 5 meV."]}, "run_times": {"this_property": ["r²SCAN single point with band energies, 2 runs (14 atoms, 36 k-points): 7 s (bands at 1 k-point) and 11 s (bands at 31 k-points) on 4 vCPUs (Intel Xeon).", "r²SCAN single point with band energies, 4 runs (14 atoms, 36 k-points): from 12 s (bands at 84 k-points) to 24 s (bands at 320 k-points) on 16 vCPUs, summing to 70 s.", "BoltzTraP2, band interpolation and Boltzmann transport (14 atoms, 8 bands, 281 irreducible k-points): 5 s on 4 vCPUs (Intel Xeon).", "Together these used 20 vCPU-minutes."]}}